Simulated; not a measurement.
{"formula": "Co5Ir4", "space_group": "I4/mmm", "property": "electric field gradients and quadrupole couplings", "method": {"name": "r²SCAN", "program": "dft", "known_error": "These runs use the DFT code's usual PAW data, as the ground state did."}, "notes": ["The gradients are for atoms at rest. Vzz is the tensor's principal value of largest size. A coupling is the size of eQVzz/h, for the isotope's tabulated quadrupole moment Q (Stone, IAEA, INDC(NDS)-0833, 2021). A site's number counts its element's sites in the structure's order.", "Spin–orbit coupling is left out, which can move the gradients at and beside Ir. In our tests it moved some heavy elements' by next to nothing, and Bi's in Bi₂Se₃ by over half.", "The gradients are those of the magnetic state, whose order, uneven filling of the orbitals or slight distortion can give a site a gradient or an asymmetry that the structure's symmetry forbids. Where it makes a site's atoms differ, the largest is given. An NQR line leaves out the hyperfine field of that order, which would split it.", "The remaining notes are on the crystal's structure and ground state.", "r²SCAN puts the magnetic metals Cr, Fe and Co too low in energy beside many of their compounds, so one that has been made can seem unstable, most of all where that element is among its competing phases.", "r²SCAN can give a metal moments that are too large, or that the real one lacks, and can choose the wrong order."], "caution": "Some of these results are doubtful; see the notes after them.", "values": {"sites": {"Co1": {"Vzz_1e21_V_per_m2": -1.35, "asymmetry": 0.0, "isotope": "59Co", "quadrupole_coupling_size_MHz": 13.7, "highest_NQR_line_MHz": 2.93}, "Co2": {"Vzz_1e21_V_per_m2": 1.52, "asymmetry": 0.59, "isotope": "59Co", "quadrupole_coupling_size_MHz": 15.4, "highest_NQR_line_MHz": 3.18}, "Ir": {"Vzz_1e21_V_per_m2": -1.66, "asymmetry": 0.5, "Vzz_axis": "along c", "isotope": "191Ir", "quadrupole_coupling_size_MHz": 32.8, "highest_NQR_line_MHz": 17.0}}}, "structure": {"cell": {"a": 7.79, "c": 3.731}, "sites": [["Co", "2a", 0, 0, 0], ["Co", "8h", 0.3377, 0.3377, 0], ["Ir", "8i", 0.3245, 0, 0]], "relaxed_in": "r²SCAN", "starting_structure": "a calculated one from the Alexandria database"}, "ground_state": {"method": "r²SCAN", "program": "dft", "energy_above_hull_meV_per_atom": 71, "magnetic_order": "ferromagnetic"}, "notes_on_the_results": {"notes": ["At Ir, a coarser mesh of k-points changes the gradient by 17%.", "By Löwdin's projections in the DFT code, Ir's d orbitals hold 8.03 electrons, and dxy + dx²−y² − (dxz + dyz)/2 − dz² is +0.03, with z along the axis of Vzz. These counts move charge from anions to cations, so they compare only between sites with like neighbours, and to about 0.03 electron. A positive imbalance makes Vzz more positive, but uneven p orbitals, which aren't counted, often outweigh it.", "The gradient at Ir is less sure than the known error says.", "At Co1 and Co2, a coarser mesh of k-points may change the gradient by up to a quarter, or by 0.04 × 10²¹ V/m² where it is small."]}, "run_times": {"this_property": ["r²SCAN single point with electric field gradients, 3 runs (9 atoms, 3,993 k-points, spin-polarised): 92 s to 2.6 min each on 16 vCPUs (Intel Xeon), summing to 6.6 min.", "r²SCAN search for the lowest filling of the orbitals with electric field gradients (9 atoms, 3,993 k-points, spin-polarised): 3.0 min on 16 vCPUs (Intel Xeon).", "r²SCAN single point with electric field gradients on a coarser k-mesh as a check (9 atoms, 1,536 k-points, spin-polarised): 2.2 min on 4 vCPUs (Intel Xeon).", "r²SCAN single point (9 atoms, 1,029 k-points, spin-polarised): 52 s on 16 vCPUs (AMD EPYC).", "Together these used 2.9 vCPU-hours."]}}